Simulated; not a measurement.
{"formula": "LiSr2CuN2", "space_group": "P4_2/mnm", "property": "Bader charges", "method": {"name": "r²SCAN, with Bader's analysis of the density", "program": "our DFT code", "known_error": "In our tests on over 100 crystals, our DFT code's and VASP's mean charges of an element differed by 0.01 e in the median, and by about 0.3 e at most, in perchlorates, where our DFT code's match a calculation with all the electrons."}, "notes": ["A Bader charge is not an oxidation state: in a salt it's usually smaller, and in an alloy it also counts how the atoms share the space.", "Our own script averages the atoms' charges, and gives any maximum of the density on a bond between two like atoms of a non-metal or metalloid to those atoms."], "values": {"mean_charges_e": {"Li": 0.85, "Sr": 1.4, "Cu": 0.04, "N": -1.85}, "mean_basin_volumes_Å3": {"Li": 4.0, "Sr": 19.2, "Cu": 22.3, "N": 20.5}}, "structure": {"cell": {"a": 5.406, "c": 7.245}, "sites": [["Li", "2a", 0, 0, 0], ["Sr", "4d", 0, 0.5, 0.25], ["Cu", "2b", 0, 0, 0.5], ["N", "4f", 0.2551, 0.2551, 0]], "relaxed_in": "r²SCAN", "starting_structure": "a calculated one, made by putting other elements into a structure from the Materials Project or the Crystallography Open Database and relaxing it with the learned potential PET-OMat"}, "ground_state": {"method": "r²SCAN", "program": "our DFT code", "energy_above_hull_meV_per_atom": 0, "magnetic_order": "none"}, "notes_on_the_results": {"notes": ["The remaining notes are on the crystal's structure and ground state.", "At its size, the gap in r²SCAN is typically 20 to 40% too narrow, by our tests, and can be under half the real one."]}, "run_times": {"this_property": ["Our DFT code, r²SCAN single point with Bader charges (12 atoms, 245 k-points): 16 s on 4 vCPUs (Intel Xeon)."]}}